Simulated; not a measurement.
{"formula": "Pu3Al", "space_group": "Pm-3m", "property": "plasma frequency and Fermi velocity", "method": {"name": "r²SCAN", "program": "The DFT code and BoltzTraP2 26.3.1", "known_error": "In our tests on 28 metals, its plasma frequencies missed the measured ones by 13% in the median and were mostly too high, most of all in the magnets Fe and FeSn, at 1.7 and 2.6 times the measured."}, "notes": ["BoltzTraP2 interpolated the bands from 85 irreducible k-points. The sums over the Fermi surface are at 300 K, without spin–orbit coupling. The plasma frequency is Drude's, unscreened. All electrons are taken to have one mean free path λ, which isn't calculated. Correlations that make electrons heavier are left out.", "In reality an actinide's 5f bands are much changed by spin–orbit coupling and by correlation, which are left out, so these figures are only a rough guide wherever those bands reach the Fermi level.", "These are the figures of the magnetic order that is given, and can change much with that order.", "The remaining notes are on the crystal's structure and ground state.", "A partly filled 5f shell has several states in r²SCAN, and a calculation can end in one that is up to 0.1 eV per atom above the lowest, with another gap and another ranking of the magnetic orders. In our tests, r²SCAN's volumes for metals with moments on plutonium ran from 6% too small to 10% too large.", "The ground state's moments on plutonium are the spins alone, without the orbital moments that spin–orbit coupling brings. The real moments on plutonium, and their order, may be quite different, and in many such metals they vanish.", "DFT can miss strong correlation in the 5f bands of plutonium, so the real states at the Fermi level may be quite different.", "r²SCAN can give a metal moments that are too large, or that the real one lacks, and can choose the wrong order."], "caution": "The crystal's structure or ground state is in some doubt; see the notes after the results.", "structure": {"cell": {"a": 4.645}, "sites": [["Pu", "3c", 0, 0.5, 0.5], ["Al", "1a", 0, 0, 0]], "relaxed_in": "r²SCAN", "starting_structure": "a calculated one from the Open Quantum Materials Database"}, "values": {"plasma_frequency_eV": 3.13, "rms_fermi_velocity_1e5_m_per_s": 3.86, "resistivity_times_mean_free_path_1e-16_ohm_m2": 21.1, "spin_polarisation_of_current_percent": -34}, "ground_state": {"method": "r²SCAN", "program": "dft", "energy_above_hull_meV_per_atom": 0, "magnetic_order": "ferromagnetic"}, "notes_on_the_results": {"notes": ["The mean plasma frequency is 1.80 eV for the majority spin and 2.56 eV for the minority spin, which add in squares. In these sums the two spins have 0.33 and 0.30 states per eV and atom, with root-mean-square velocities of 3.05 and 4.60 × 10⁵ m/s. With one relaxation time, the current's spin polarisation is 34%, in favour of the minority spin.", "The remaining notes are on the crystal's structure and ground state.", "Spin–orbit coupling takes the ground state's density of states at the Fermi level from 0.66 to 1.03 per eV per atom. So large a change may come from a sharp peak, and is then unreliable."]}, "run_times": {"this_property": ["r²SCAN single point with band energies, 2 runs (4 atoms, 2,000 k-points, spin-polarised): 59 s (bands at 85 k-points) and 67 s (bands at 40 k-points) on 4 vCPUs (AMD EPYC).", "r²SCAN single point with band energies (4 atoms, 2,000 k-points, bands at 320 k-points, spin-polarised): 26 s on 16 vCPUs (AMD EPYC).", "BoltzTraP2, band interpolation and Boltzmann transport, 2 runs (4 atoms, 13 bands): 6 s (40 irreducible k-points) and 8 s (85 irreducible k-points) on 4 vCPUs (Intel Xeon).", "Together these used 16 vCPU-minutes."]}}